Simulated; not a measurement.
{"series": "Adatoms on Al(111) under 3% of biaxial tension", "what_changes": "the adatom", "about": "These values are gathered from the members' own records, and the series may have further members that aren't given here. A pair of members is compared in the methods that have both. The methods disagree on it if two put it in opposite orders, each by more than any stated margin, and it's otherwise too close to tell if one is within that margin. Signs are counted likewise. A percentage is null where the mean size is within the margin. Agreement between methods doesn't show that they're right.", "quantities": [{"quantity": "barrier for hopping, in the easiest direction, in eV", "methods_and_checks": ["Plane-wave PAW in the DFT code. Sites and paths were searched on a learned potential that was corrected to each member's first method, and were converged in every semilocal one, while any hybrid's values are single points. A barrier for hopping is the highest saddle on the lowest route that was found from the adatom's lowest site to a copy of it, less that site's energy. On flat faces, mostly of metals, r²SCAN+rVV10's barriers have a median error of 26% against 87 measurements, which misses our mark of 20%. No strained, capped, alloyed or partly covered metal was among them."], "members": [{"member": "Al", "r²SCAN+rVV10": 0.057, "PBEsol": 0.049, "RPBE": 0.056}, {"member": "Ti", "r²SCAN+rVV10": 0.187, "PBEsol": 0.212, "RPBE": 0.218}, {"member": "Mn", "note": "Its own record lists a doubt, and the adatom is only metastable on the surface.", "r²SCAN+rVV10": 0.048, "PBEsol": 0.114, "RPBE": 0.068}, {"member": "Co", "note": "Its own record lists a doubt, and the adatom is only metastable on the surface. A rearranged structure has an adsorption energy of -5.00 eV in r²SCAN+rVV10.", "r²SCAN+rVV10": 0.311, "PBEsol": 0.615, "RPBE": 0.499}, {"member": "Ni", "note": "Its own record lists a doubt, and the adatom is only metastable on the surface. A rearranged structure has an adsorption energy of -5.29 eV in r²SCAN+rVV10.", "r²SCAN+rVV10": 0.267, "PBEsol": 0.364, "RPBE": 0.261}, {"member": "Cu", "r²SCAN+rVV10": 0.05, "PBEsol": 0.065, "RPBE": 0.034}, {"member": "Mo", "note": "Its own record lists a doubt.", "r²SCAN+rVV10": 0.289, "PBEsol": 0.687, "RPBE": 0.689}, {"member": "Ag", "r²SCAN+rVV10": 0.068, "PBEsol": 0.047, "RPBE": 0.072}, {"member": "Ta", "r²SCAN+rVV10": 0.393, "PBEsol": 0.46, "RPBE": 0.453}, {"member": "W", "note": "Its own record lists a doubt.", "r²SCAN+rVV10": 0.576, "PBEsol": 0.746, "RPBE": 0.683}, {"member": "Ir", "note": "Its own record lists a doubt, and the adatom is only metastable on the surface. A rearranged structure has an adsorption energy of -8.93 eV in r²SCAN+rVV10.", "r²SCAN+rVV10": 0.556, "PBEsol": 0.728, "RPBE": 0.561}, {"member": "Pt", "note": "Its own record lists a doubt, and the adatom is only metastable on the surface.", "r²SCAN+rVV10": 0.156, "PBEsol": 0.267, "RPBE": 0.158}, {"member": "Au", "r²SCAN+rVV10": 0.108, "PBEsol": 0.063, "RPBE": 0.11}], "agreement": {"margin": 0.02, "all methods": {"on_each_member's_sign": {"agree": 13, "disagree": 0}, "on_each_pair's_order": {"agree": 61, "disagree": 6, "too_close_to_tell": 11}}, "PBEsol against r²SCAN+rVV10": {"on_each_member's_sign": {"agree": 13, "disagree": 0}, "on_each_pair's_order": {"agree": 63, "disagree": 5, "too_close_to_tell": 10}, "mean_difference": 0.104, "mean_absolute_difference_as_percent_of_the_mean_size": 48.9, "mean_absolute_difference_in_changes_between_members_as_percent_of_their_mean_size": 68.8}, "RPBE against r²SCAN+rVV10": {"on_each_member's_sign": {"agree": 13, "disagree": 0}, "on_each_pair's_order": {"agree": 66, "disagree": 4, "too_close_to_tell": 8}, "mean_difference": 0.0612, "mean_absolute_difference_as_percent_of_the_mean_size": 27.5, "mean_absolute_difference_in_changes_between_members_as_percent_of_their_mean_size": 50.3}}}, {"quantity": "adsorption energy, in eV", "methods_and_checks": ["Plane-wave PAW in the DFT code. Sites and paths were searched on a learned potential that was corrected to each member's first method, and were converged in every semilocal one, while any hybrid's values are single points. An adsorption energy is from the clean slab and the free atom, and is negative where the atom binds. Against 26 measured adsorption energies of metal atoms, nearly all on metals, r²SCAN+rVV10's median error is 26% (0.53 eV; always guessing the measured median gives 15%), and it binds too strongly in 21. That misses our mark of 10%."], "members": [{"member": "Al", "r²SCAN+rVV10": -3.055, "PBEsol": -3.154, "RPBE": -2.664}, {"member": "Ti", "r²SCAN+rVV10": -3.006, "PBEsol": -3.791, "RPBE": -3.066}, {"member": "Mn", "note": "Its own record lists a doubt, and the adatom is only metastable on the surface.", "r²SCAN+rVV10": -2.236, "PBEsol": -2.676, "RPBE": -1.967}, {"member": "Co", "note": "Its own record lists a doubt, and the adatom is only metastable on the surface. A rearranged structure has an adsorption energy of -5.00 eV in r²SCAN+rVV10.", "r²SCAN+rVV10": -3.436, "PBEsol": -4.871, "RPBE": -3.619}, {"member": "Ni", "note": "Its own record lists a doubt, and the adatom is only metastable on the surface. A rearranged structure has an adsorption energy of -5.29 eV in r²SCAN+rVV10.", "r²SCAN+rVV10": -4.204, "PBEsol": -5.071, "RPBE": -3.97}, {"member": "Cu", "r²SCAN+rVV10": -3.222, "PBEsol": -3.298, "RPBE": -2.527}, {"member": "Mo", "note": "Its own record lists a doubt.", "r²SCAN+rVV10": -2.879, "PBEsol": -4.229, "RPBE": -3.197}, {"member": "Ag", "r²SCAN+rVV10": -2.492, "PBEsol": -2.596, "RPBE": -1.819}, {"member": "Ta", "r²SCAN+rVV10": -4.581, "PBEsol": -5.504, "RPBE": -4.438}, {"member": "W", "note": "Its own record lists a doubt.", "r²SCAN+rVV10": -4.151, "PBEsol": -5.326, "RPBE": -4.256}, {"member": "Ir", "note": "Its own record lists a doubt, and the adatom is only metastable on the surface. A rearranged structure has an adsorption energy of -8.93 eV in r²SCAN+rVV10.", "r²SCAN+rVV10": -7.325, "PBEsol": -8.279, "RPBE": -6.832}, {"member": "Pt", "note": "Its own record lists a doubt, and the adatom is only metastable on the surface.", "r²SCAN+rVV10": -6.742, "PBEsol": -7.168, "RPBE": -5.925}, {"member": "Au", "r²SCAN+rVV10": -3.87, "PBEsol": -3.93, "RPBE": -3.007}], "agreement": {"margin": 0.02, "all methods": {"on_each_member's_sign": {"agree": 13, "disagree": 0}, "on_each_pair's_order": {"agree": 67, "disagree": 11}}, "PBEsol against r²SCAN+rVV10": {"on_each_member's_sign": {"agree": 13, "disagree": 0}, "on_each_pair's_order": {"agree": 69, "disagree": 9}, "mean_difference": -0.669, "mean_absolute_difference_as_percent_of_the_mean_size": 17.0, "mean_absolute_difference_in_changes_between_members_as_percent_of_their_mean_size": 35.2}, "RPBE against r²SCAN+rVV10": {"on_each_member's_sign": {"agree": 13, "disagree": 0}, "on_each_pair's_order": {"agree": 67, "disagree": 11}, "mean_difference": 0.301, "mean_absolute_difference_as_percent_of_the_mean_size": 10.2, "mean_absolute_difference_in_changes_between_members_as_percent_of_their_mean_size": 28.2}}}, {"quantity": "barrier for exchange with a surface atom, in eV", "methods_and_checks": ["Plane-wave PAW in the DFT code. Sites and paths were searched on a learned potential that was corrected to each member's first method, and were converged in every semilocal one, while any hybrid's values are single points. In an exchange the adatom takes a surface atom's place, and that atom becomes the adatom. On flat faces, mostly of metals, r²SCAN+rVV10's barriers have a median error of 26% against 87 measurements, which misses our mark of 20%. No strained, capped, alloyed or partly covered metal was among them."], "members": [{"member": "Ti", "r²SCAN+rVV10": 0.531, "PBEsol": 0.258, "RPBE": 0.214}, {"member": "Mn", "note": "Its own record lists a doubt, and the adatom is only metastable on the surface.", "r²SCAN+rVV10": 0.584, "RPBE": 0.226}, {"member": "Co", "note": "Its own record lists a doubt, and the adatom is only metastable on the surface. A rearranged structure has an adsorption energy of -5.00 eV in r²SCAN+rVV10.", "PBEsol": 0.0, "RPBE": 0.0}, {"member": "Ni", "note": "Its own record lists a doubt, and the adatom is only metastable on the surface. A rearranged structure has an adsorption energy of -5.29 eV in r²SCAN+rVV10.", "r²SCAN+rVV10": 0.011, "PBEsol": 0.003, "RPBE": 0.007}, {"member": "Cu", "r²SCAN+rVV10": 0.231, "PBEsol": 0.149, "RPBE": 0.189}, {"member": "Mo", "note": "Its own record lists a doubt.", "r²SCAN+rVV10": 0.165, "PBEsol": 0.124, "RPBE": 0.106}, {"member": "Ag", "r²SCAN+rVV10": 0.516, "PBEsol": 0.409, "RPBE": 0.411}, {"member": "Ta", "r²SCAN+rVV10": 0.151, "PBEsol": 0.126, "RPBE": 0.099}, {"member": "W", "note": "Its own record lists a doubt.", "r²SCAN+rVV10": 0.222, "PBEsol": 0.226, "RPBE": 0.23}, {"member": "Ir", "note": "Its own record lists a doubt, and the adatom is only metastable on the surface. A rearranged structure has an adsorption energy of -8.93 eV in r²SCAN+rVV10.", "r²SCAN+rVV10": 0.023, "PBEsol": 0.001, "RPBE": 0.011}, {"member": "Pt", "note": "Its own record lists a doubt, and the adatom is only metastable on the surface.", "r²SCAN+rVV10": 0.087, "PBEsol": 0.042, "RPBE": 0.08}, {"member": "Au", "r²SCAN+rVV10": 0.427, "PBEsol": 0.331, "RPBE": 0.343}], "agreement": {"margin": 0.02, "all methods": {"on_each_member's_sign": {"agree": 9, "disagree": 0, "too_close_to_tell": 3}, "on_each_pair's_order": {"agree": 52, "disagree": 3, "too_close_to_tell": 10}}, "r²SCAN+rVV10 against RPBE": {"on_each_member's_sign": {"agree": 9, "disagree": 0, "too_close_to_tell": 2}, "on_each_pair's_order": {"agree": 44, "disagree": 3, "too_close_to_tell": 8}, "mean_difference": 0.0938, "mean_absolute_difference_as_percent_of_the_mean_size": 54.7, "mean_absolute_difference_in_changes_between_members_as_percent_of_their_mean_size": 85.0}, "PBEsol against RPBE": {"on_each_member's_sign": {"agree": 8, "disagree": 0, "too_close_to_tell": 3}, "on_each_pair's_order": {"agree": 49, "disagree": 0, "too_close_to_tell": 6}, "mean_difference": -0.00191, "mean_absolute_difference_as_percent_of_the_mean_size": 11.8, "mean_absolute_difference_in_changes_between_members_as_percent_of_their_mean_size": 17.9}}}]}